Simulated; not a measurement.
{"material": "amorphous Al₃₈Si₃₁B₁₆Mg₁₅ oxynitride with 30% N", "nominal_atomic_percent": {"Al": 16.01, "B": 6.74, "Mg": 6.32, "N": 17.36, "O": 40.51, "Si": 13.06}, "how_its_cells_were_made": "The learned potential PET-MAD-S 1.6 cooled 6 melts of about 100 atoms (starting temperature 4000 to 4300 K) at 110 to 120 K/ps, with its pressure corrected to DFT's, to 45% of their starting temperature, and then to 300 K in a few ps. VASP, in r²SCAN+rVV10 without spin, then relaxed each glass's atoms and volume at 0 K. Springs kept the hot anions from pairing. So fast a quench leaves more disorder than a real glass has, and the composition may really crystallise or unmix.", "caution": "Some of these results are doubtful; see the notes after them.", "cell": "Number 3 of 6. One cell's values scatter about the glass's.", "atoms_in_the_cell": {"Al": 17, "B": 7, "Mg": 6, "N": 18, "O": 41, "Si": 13}, "structure": {"method": "A learned potential's quench, last relaxed in r²SCAN+rVV10 by our DFT code.", "cubic_cell_side_angstrom": 10.529, "positions_angstrom": {"Al": [[7.44, 4.63, 2.42], [8.55, 10.0, 8.17], [0.06, 7.89, 1.43], [6.25, 3.18, 6.21], [8.57, 7.81, 6.3], [9.28, 0.11, 2.5], [5.55, 8.39, 0.79], [5.71, 0.87, 9.92], [0.79, 3.02, 4.84], [0.03, 5.46, 6.01], [3.34, 2.33, 5.48], [10.13, 9.38, 4.54], [1.79, 5.09, 1.87], [6.07, 8.26, 4.11], [3.81, 6.85, 3.03], [2.76, 7.69, 0.41], [6.22, 5.8, 10.07]], "B": [[7.81, 5.27, 5.41], [7.16, 1.2, 7.71], [7.66, 5.13, 7.89], [6.62, 10.26, 1.8], [4.5, 0.02, 3.62], [1.08, 6.3, 7.89], [4.02, 0.75, 7.87]], "Mg": [[6.07, 8.41, 7.36], [4.99, 4.73, 4.04], [2.08, 1.89, 2.24], [5.13, 3.54, 0.95], [9.85, 5.92, 3.49], [2.71, 7.7, 5.78]], "N": [[7.85, 0.43, 1.48], [6.73, 8.67, 2.26], [8.95, 6.17, 5.51], [9.5, 1.96, 10.42], [4.1, 1.27, 9.19], [7.92, 5.69, 9.07], [8.52, 3.25, 1.83], [10.29, 10.12, 8.79], [0.99, 3.57, 1.61], [8.19, 0.73, 6.88], [8.05, 8.22, 8.08], [7.07, 2.11, 4.89], [2.38, 3.58, 9.13], [0.1, 7.29, 8.55], [9.54, 8.71, 2.76], [9.05, 7.74, 0.36], [7.27, 4.7, 6.67], [10.08, 8.85, 6.23]], "O": [[4.78, 9.41, 4.35], [2.39, 6.12, 8.42], [3.29, 8.57, 9.62], [3.34, 10.41, 2.7], [2.17, 2.29, 4.13], [4.6, 9.94, 7.78], [1.57, 1.18, 10.19], [0.33, 2.16, 8.12], [5.82, 0.47, 2.82], [8.94, 0.18, 4.28], [4.67, 4.96, 9.63], [4.49, 1.32, 4.34], [7.04, 8.29, 5.55], [1.66, 8.74, 1.44], [0.66, 6.42, 2.15], [1.28, 6.59, 6.44], [4.1, 7.72, 1.54], [2.51, 5.9, 0.34], [7.07, 0.34, 8.88], [5.71, 3.24, 2.83], [6.3, 5.13, 1.15], [3.39, 1.21, 6.81], [0.02, 1.27, 2.22], [1.85, 3.31, 6.34], [2.03, 9.02, 7.36], [7.18, 4.84, 4.27], [3.51, 2.51, 0.9], [1.11, 9.94, 3.92], [0.43, 4.69, 4.5], [6.28, 2.2, 7.64], [8.23, 6.31, 2.49], [0.33, 4.84, 7.72], [2.62, 7.9, 3.79], [5.66, 10.13, 0.62], [5.94, 7.49, 9.94], [4.66, 3.58, 5.58], [5.19, 6.72, 4.02], [4.21, 7.64, 7.1], [6.48, 2.3, 0.12], [3.28, 5.22, 2.87], [9.81, 2.37, 5.33]], "Si": [[8.23, 7.85, 1.91], [5.93, 1.89, 3.72], [8.53, 1.39, 5.36], [3.5, 8.73, 8.06], [8.94, 7.24, 9.23], [0.11, 1.15, 9.4], [1.25, 3.44, 7.85], [10.14, 2.73, 1.41], [3.06, 5.1, 9.46], [0.38, 8.87, 7.74], [7.98, 1.98, 0.74], [2.89, 2.13, 9.98], [2.21, 9.28, 2.99]]}}, "density": {"method": "The volume that VASP's r²SCAN+rVV10 gave after the learned potential's quench.", "known_error": "It was 4% from the measured density (root mean square) in 45 oxide glasses and dense films.", "g_per_cm3": 2.78}, "thermal_conductivity": {"method": "Calculated by the harmonic theory of Allen and Feldman, in r²SCAN+rVV10 without spin, by our plane-wave PAW DFT code. That relaxed the cell's atoms again at its volume, to 0.003 eV/Å, and found its force constants by perturbation theory, at 500 eV and Γ. They were interpolated to 4×4×4 wavevectors, with the long-ranged forces of the Born charges. A mode's diffusivity sums its couplings to the others by the heat flux, and we gave that sum's delta function a Gaussian's standard deviation of 1.6 meV, which is four spacings of the lower half of the modes. The modes have Bose–Einstein statistics, and the structure is frozen at every temperature. Anharmonicity, the long free paths of sound waves, any electrons' heat and a film's interfaces are left out.", "known_error": "It usually reads low, and it failed its check on films. For about 55 bulk oxide glasses at room temperature, it gave a median 0.8 of the measured value, and 0.65 to 1.1 for eight in ten. About a quarter of those were measured as diffusivities, which we multiplied by our own heat capacities. For 19 oxide and nitride films the median was 0.8 too, but that range was 0.5 to 1.6, and it predicted the changes between one laboratory's films no better than assuming none. In–Zn and In–Ga–Zn oxides read 0.45 to 0.75, and no oxide of Hf or Zr could be checked. Other temperatures are nearly unchecked, and the cold values can be much lower still, as Si₃N₄'s was at 100 K.", "at_300_k_w_per_m_k": 1.21, "along_x_y_and_z_at_300_k_w_per_m_k": [1.32, 1.18, 1.12], "by_temperature_w_per_m_k": {"100 K": 0.493, "150 K": 0.762, "200 K": 0.959, "250 K": 1.1, "300 K": 1.21, "400 K": 1.35, "500 K": 1.43, "600 K": 1.48}}, "dielectric_response": {"method": "Perturbation theory in r²SCAN+rVV10 by our DFT code, on a shifted 2×2×2 mesh, with the ions' part from the harmonic modes at Γ. One soft mode can dominate that part in a cell.", "known_error": "These weren't themselves checked against measurements. In 356 oxide cells both constants were a median 2% above those of a method in VASP, whose static constant erred by about 25% against measured oxides. That one was 1.6 to 1.8 times too high for five of nine films with much La or Zr, and only 0.4 to 0.6 of the four highest measured constants, those of Nb₂O₅, SrTa₂O₆, LaLuO₃ and a bismuth borate.", "electronic_dielectric_constant": 2.99, "static_dielectric_constant": 7.44, "mean_born_charges_e": {"Al": 2.69, "B": 2.11, "Mg": 2.11, "N": -2.16, "O": -1.84, "Si": 3.15}}, "notes_on_the_results": {"caution": ["In this cell, as last relaxed in r²SCAN+rVV10 by our DFT code, boron has only two neighbours within 2 Å at 1 of 7 sites. The learned potential's fast quench often leaves such atoms, which a real glass needn't have. In r²SCAN+rVV10, cells with them typically have a harmonic mode at 1,800 to 2,100 cm⁻¹, which cells without them lack."]}, "run_times": ["r²SCAN+rVV10 relaxation, perturbation theory with a field and Allen–Feldman sums in our DFT code (102 atoms): 353 s on 16 vCPUs (AMD EPYC)."]}